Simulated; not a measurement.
{"formula": "Sr2ScSbO6", "space_group": "P2_1/c", "property": "point defect", "of": {"defect": "N on O's site", "site": ["O", "4e", 0.3098, 0.2333, 0.0297]}, "method": {"name": "r²SCAN supercell at one k-point, searched from several starting structures in PBEsol, relaxed in VASP, given its energies by single points in our DFT code, corrected for its size, and set against HSE06's band edges", "program": "VASP 6.6.1 for the supercells' structures, with our DFT code for their energies, our DFT code for the band edges and the permittivity, and pydefect 0.10.1 for the correction", "known_error": "Twenty-four acceptors' levels were 0.26 eV from measured ones on average, and mostly too deep; formation energies were 0.5 eV off for Schottky and Frenkel pairs, nearly all in halides, and a like calculation of neutral oxygen vacancies was 0.8 eV off. All those tests but the oxygen vacancies' had VASP's energies for the supercells, and not our DFT code's. The cells weren't relaxed again in our DFT code, which would usually change the energies only slightly. A capture's relaxation and emission peak are more sensitive to that."}, "notes": ["Charges from +1 to −1 were calculated, in a supercell of 80 atoms whose images lie 11.4 Å apart. There, at one mean-value k-point, away from Γ, VASP relaxed twelve defect structures with PBEsol, and then, with r²SCAN, the best at each charge that the defect held. A relaxation stops, often at its first step in the second functional, once it is predicted to gain under 4 meV more in the first or 8 meV in the second, and that gain is counted. One that runs out of steps may have up to 50 meV left. The size correction (after Kumagai and Oba) uses a static permittivity of 18 to 21 by axis. Of three sites it is on the one that is lowest at a charge of −1, by 0.01 and 0.01 eV in PBEsol. Its other charges were started only there, and on another site its levels may differ.", "Each charge's spin was chosen at a k-point that splits degenerate levels, and in PBEsol unless another came close there, so a higher one may be the true one. Only the nearest neighbours are listed, so longer bonds may be left out. HSE06 often makes so wide a gap too narrow, by a few tenths of an eV or, in the widest, by over 2 eV, so levels may lie further from one edge or both than is given, and one just inside the true gap may be missed. The edges' error also passes into the formation energies of charged states, and of those with a shallow or localised carrier.", "The remaining notes are on the crystal's structure and ground state.", "The gap in r²SCAN is typically 20 to 30% too narrow, by our tests."], "values": {"host_band_gap_eV": 5.71, "stable_charges": [1, 0, -1], "transition_levels": [{"charges": "+1/0", "above_valence_band_eV": null, "below_conduction_band_eV": null}, {"charges": "0/-1", "above_valence_band_eV": 2.28, "below_conduction_band_eV": 3.42}], "formation_energy_with_fermi_level_at_valence_band_top_eV": {"+1": null, "0": 3.18, "-1": 5.46}, "formation_energy_with_fermi_level_in_mid_gap_eV": 2.61, "growth_for_these_energies": {"favours_the_defect": "most", "chemical_potentials_from_elements_at_0_K_eV": {"N": -1.03, "O": -3.18}, "in_equilibrium_with": ["N₂ gas at 1000 K and 1 bar", "elemental Sb", "solid SrSc₂O₄ from the Materials Project", "solid SrO from the Materials Project"]}, "unpaired_electrons": {"+1": null, "0": 1, "-1": 0}, "capture_of_a_carrier": {"charge_before": 0, "captures": "electron", "zero_phonon_line_eV": 3.42, "relaxation_energy_eV": 1.14, "mean_phonon_energy_meV": 58, "huang_rhys_factor": null, "classical_barrier_to_nonradiative_capture_eV": null, "emission_peak_if_radiative_eV": 2.28, "emission_width_at_300_K_eV": 0.67}}, "structure": {"cell": {"a": 5.7, "b": 5.689, "c": 9.848, "beta": 125.3}, "sites": [["Sr", "4e", 0.254, 0.0167, 0.7503], ["Sc", "2a", 0, 0, 0], ["Sb", "2d", 0.5, 0, 0.5], ["O", "4e", 0.2001, 0.0074, 0.2568], ["O", "4e", 0.2641, 0.7212, 0.0296], ["O", "4e", 0.3098, 0.2333, 0.0297]], "relaxed_in": "r²SCAN", "starting_structure": "a calculated one from the Materials Project"}, "ground_state": {"method": "r²SCAN", "program": "our DFT code", "energy_above_hull_meV_per_atom": 0, "magnetic_order": "none"}, "notes_on_the_results": {"notes": ["Aligned by the mean electrostatic potential, HSE06's valence-band top lies 0.79 eV below r²SCAN's, and its conduction-band bottom 0.44 eV above r²SCAN's, whose gap is 4.47 eV with the supercell's settings. These values leave out spin–orbit coupling, which hardly changes the ground state's gap. Unless it is said below, a deep level stays put while those edges move, so its depth changes by that edge's shift.", "The formation energies and levels are from single points in our DFT code with r²SCAN, at the same k-point, on the structures that VASP relaxed: the perfect cell's and the defect's at charges of +1, 0 and −1. The elements' energies are our DFT code's too, as the chemical potentials are. The structures, the spins, the orbitals that decide which states count and the relaxation that follows a capture are VASP's. So are r²SCAN's own gap and band edges above, and the energy by which the perfect crystal traps a carrier, which therefore compares only roughly with the energies here.", "At a charge of −1, it has 1 Sb at 1.96 Å, 1 Sc at 2.01 Å and 3 Sr at 2.60 to 2.77 Å, where O had 1 Sb at 1.98 Å, 1 Sc at 2.09 Å and 3 Sr at 2.58 to 2.86 Å. At a charge of 0, with one unpaired electron and 75% of the atoms' spin on one N, it has 1 Sb at 2.02 Å, 1 Sc at 2.15 Å and 3 Sr at 2.68 to 2.83 Å, where O had 1 Sb at 1.98 Å, 1 Sc at 2.09 Å and 3 Sr at 2.58 to 2.86 Å. At a charge of +1, with two unpaired electrons and 70% of the atoms' spin on one N, it has 1 Sb at 2.09 Å, 1 Sc at 2.23 Å and 3 Sr at 2.81 to 2.95 Å, where O had 1 Sb at 1.98 Å, 1 Sc at 2.09 Å and 3 Sr at 2.58 to 2.86 Å.", "At a charge of 0 the defect can capture an electron from the conduction-band bottom, which frees 3.42 eV. The atoms then move, by 2.2 amu^½ Å in mass-weighted distance, and give 1.14 eV to phonons, so the emission peaks at 2.28 eV. Of that relaxation, 0.39 eV is the correction for the cell's size, mostly for the ions' polarisation beyond it. The motion and its forces are only those within the cell. By the forces that set off that motion, the phonons' mean energy is 58 meV. That makes the band 0.61 eV wide at half its height in the cold, and 0.67 eV at 300 K. The classical barrier to capture and the Huang–Rhys factor are too sensitive to the small forces that were left on the initial structure to be given. Any error in HSE06's gap passes into these energies. Stiff modes rule the phonons' mean energy, so a Huang–Rhys factor made from it would be a lower bound. The electron is taken from its band's edge, though by this method it first traps itself in this crystal, by 0.66 eV, which would lower the zero-phonon line by as much. In our tests in GaN, this method's emission peaks were 0.15 to 0.9 eV too low.", "N₂ and O₂ are taken as no richer than at 1000 K and 1 bar, and all else is at 0 K. With the Fermi level less than 0.25 eV below the conduction-band bottom its energy is below zero, so it would form until it had pushed the Fermi level back.", "With two or more holes, this defect may have a lower structure than the search found, since the atoms around it can then bond or move in more ways than were tried. So the values that this is likeliest to change aren't given, and the others are for the structures that were found."]}, "run_times": {"this_property": ["Our DFT code, r²SCAN single point, 5 runs: from 11 s (20 atoms, 36 k-points) to 87 s (80 atoms, 1 k-point, spin-polarised) on 4 vCPUs (Intel Xeon), summing to 4.5 min.", "Our DFT code, HSE06 single point with band energies (20 atoms, 24 k-points, bands at 3 k-points): 95 s on 16 vCPUs (Intel Xeon).", "Our DFT code, r²SCAN single point with band energies (20 atoms, 80 k-points, bands at 4 k-points): 30 s on 4 vCPUs (Intel Xeon).", "Our DFT code, r²SCAN DFPT Γ-point phonons, permittivity and Born charges with their ground state (20 atoms, 36 k-points, further k-points of its own for the field's response): 43 s on 16 vCPUs (AMD EPYC).", "pydefect, finite-size charge corrections, 14 runs: 2 s each on 4 vCPUs (Intel Xeon), summing to 28 s.", "Its runs, timed or not, include those on the perfect crystal, and any on an element, but not those behind its hull of competing phases."]}}